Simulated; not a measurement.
{"material": "amorphous W₆₀Ni₂₃Mo₁₇", "family": "amorphous metals", "design": {"base": "W", "second": "Ni", "second_percent": 23, "third": "Mo", "third_percent": 17, "fourth": null, "fourth_percent": 0}, "nominal_atomic_percent": {"Mo": 17.0, "Ni": 23.0, "W": 60.0}, "method": "One cell of this glass, which learned potentials quenched from the melt and DFT then relaxed. One cell's values scatter about the glass's. So fast a quench leaves more disorder than a real glass has, and the composition may really crystallise or unmix. VASP then calculated the cells in r²SCAN at one k-point, without spin. A cell counts as relaxed if no force is over 0.15 eV/Å. A learned potential proposes how the ions follow a strain, and directions in which it slides are pinned. That can leave one cell's modulus a fifth too high. The moduli are Voigt's averages, an upper bound. Neighbours are counted within the mean of their solid-angle shells, and their means are over the atoms. The mean bond length averages each kind of bond's median. The formation energy is from the elements' crystals and molecules, whose runs had their own cutoff and k-meshes, with no correction.", "check_against_measurements": {"summary": "Against measurements on amorphous metals, this method's mean error, and its root-mean-square error in a change, were: density 3% high and 9% (31 cases); Young's modulus 9% low and 17% (58 cases, and 2 with no value). Over amorphous materials of all sorts, they were 1% high and 2% for 50 bond lengths, and 1% high and 13% for 53 coordination numbers. No formation energy or thermal conductivity was compared. Magnetisations were compared almost only for alloys rich in Fe, Co and Ni. The spins start parallel, so a dilute alloy can keep a moment here and really be no ferromagnet, as Co₄₅Y₅₅ did, with 0.12 T.", "properties": {"density": {"bar": "missed, with an error in a change of 9%, against a bar of 5.5% and 80% for predicting no change", "least_change_taken_as_resolved": "10%"}, "Young's modulus": {"bar": "missed, with an error in a change of 17% (20% among films), against a bar of 11% and 81% for predicting no change", "least_change_taken_as_resolved": "22%"}}}, "caution": "Some of these results are doubtful; see the notes after them.", "atoms_in_the_cell": {"Mo": 17, "Ni": 23, "W": 60}, "density_g_per_cm3": 15.533, "mean_coordination": 12.54, "mean_bond_length_angstrom": 2.787, "formation_energy_ev_per_atom": 0.323, "failures": ["It gave no elastic constants. They came out unstable, which this method's noise can cause."], "structure_from_the_learned_potential": {"cubic_cell_side_angstrom": 11.445, "positions_angstrom": {"Mo": [[8.554, 2.227, 0.926], [2.123, 6.878, 0.185], [11.008, 9.763, 7.383], [7.927, 5.023, 5.096], [2.086, 3.677, 6.044], [7.026, 3.151, 3.242], [9.692, 10.211, 1.114], [6.178, 4.142, 1.0], [4.559, 11.238, 7.032], [6.365, 5.849, 3.166], [2.024, 4.272, 10.015], [11.269, 2.119, 5.857], [3.968, 3.15, 3.037], [9.45, 5.756, 8.707], [10.574, 3.179, 9.958], [4.538, 4.374, 7.686], [4.809, 10.345, 0.111]], "Ni": [[4.768, 8.933, 5.999], [2.585, 9.025, 10.248], [2.119, 11.082, 0.272], [2.853, 5.954, 6.713], [9.819, 3.456, 7.567], [8.424, 0.417, 10.596], [1.142, 7.531, 7.047], [3.827, 2.109, 6.174], [4.045, 1.154, 11.031], [7.913, 6.773, 6.788], [0.929, 2.803, 8.121], [1.579, 1.834, 1.68], [6.839, 6.493, 0.326], [4.657, 7.091, 8.071], [8.964, 9.021, 6.041], [10.497, 4.563, 5.572], [10.779, 8.503, 2.625], [9.005, 8.308, 8.449], [5.851, 8.316, 1.609], [8.229, 2.181, 8.903], [3.273, 11.225, 9.324], [2.674, 7.852, 5.344], [0.662, 11.099, 5.179]], "W": [[1.771, 7.564, 2.908], [9.291, 7.358, 11.037], [3.441, 5.449, 4.191], [4.267, 6.109, 1.606], [5.577, 3.772, 5.338], [8.943, 9.848, 3.683], [6.113, 1.812, 7.347], [8.284, 11.042, 7.938], [3.624, 0.446, 2.17], [1.547, 1.713, 10.288], [1.031, 10.548, 2.55], [6.038, 0.18, 9.592], [0.893, 6.035, 4.933], [5.585, 10.309, 3.183], [10.334, 6.987, 6.666], [8.025, 0.799, 3.306], [3.23, 9.108, 1.553], [8.236, 7.955, 1.933], [10.536, 1.012, 8.405], [0.5, 5.178, 7.94], [5.398, 1.219, 4.425], [9.616, 3.365, 3.58], [0.849, 3.509, 3.724], [7.15, 4.347, 7.876], [1.848, 4.73, 1.655], [8.67, 5.135, 1.72], [10.787, 1.061, 3.099], [8.238, 2.251, 5.863], [4.97, 5.141, 10.186], [3.673, 3.343, 0.4], [7.244, 10.681, 1.143], [4.438, 7.897, 3.706], [0.909, 10.676, 9.509], [10.947, 3.357, 1.09], [6.978, 8.085, 4.562], [6.926, 10.826, 5.559], [11.097, 0.688, 0.194], [3.656, 2.188, 8.748], [0.446, 8.91, 0.388], [9.733, 0.05, 5.615], [2.465, 9.495, 7.338], [5.947, 1.441, 1.293], [6.792, 8.887, 7.382], [6.929, 6.797, 9.176], [5.448, 6.349, 5.952], [9.408, 6.938, 4.168], [11.324, 5.663, 10.859], [4.745, 7.678, 10.893], [7.33, 9.088, 10.488], [3.077, 10.244, 4.452], [8.214, 4.52, 10.554], [9.884, 10.021, 9.98], [2.218, 1.308, 4.294], [6.028, 2.766, 10.074], [0.166, 7.893, 9.331], [2.551, 6.643, 9.094], [1.831, 0.624, 7.193], [11.056, 6.116, 2.106], [4.799, 9.331, 8.9], [0.233, 8.793, 4.926]]}}, "structure_relaxed_by_dft": {"cubic_cell_side_angstrom": 11.442, "positions_angstrom": {"Mo": [[8.606, 2.263, 0.974], [2.025, 6.92, 0.085], [10.988, 9.904, 7.429], [7.726, 5.26, 4.724], [2.218, 3.579, 6.327], [6.996, 3.216, 3.094], [9.653, 10.2, 1.204], [6.15, 4.136, 0.903], [4.826, 11.19, 6.976], [6.081, 5.862, 2.975], [2.06, 4.183, 9.817], [11.383, 2.621, 5.631], [3.949, 3.128, 2.884], [9.478, 5.745, 8.641], [10.591, 3.218, 9.967], [4.58, 4.348, 7.647], [4.898, 10.305, 0.179]], "Ni": [[4.627, 8.866, 5.963], [2.672, 8.972, 10.163], [2.118, 11.03, 0.293], [2.957, 5.905, 6.582], [9.854, 3.081, 7.589], [8.216, 0.332, 10.828], [1.27, 7.423, 7.081], [3.835, 1.874, 6.107], [4.045, 1.066, 11.032], [8.044, 6.697, 6.676], [0.845, 2.525, 8.123], [1.648, 1.85, 1.617], [6.824, 6.492, 0.343], [4.632, 7.157, 8.006], [9.072, 9.217, 6.058], [9.755, 4.881, 6.072], [10.826, 8.482, 2.591], [8.914, 8.334, 8.474], [5.845, 8.297, 1.716], [8.161, 2.05, 8.952], [3.346, 11.156, 9.215], [2.558, 7.758, 5.252], [0.265, 11.256, 5.073]], "W": [[1.7, 7.37, 2.878], [9.295, 7.284, 11.042], [3.333, 5.41, 4.085], [4.16, 6.097, 1.444], [5.444, 3.814, 5.24], [9.514, 10.203, 3.875], [6.157, 1.891, 7.296], [8.056, 10.82, 8.144], [3.599, 0.462, 2.193], [1.617, 1.618, 10.301], [0.983, 10.58, 2.559], [5.969, 0.284, 9.6], [0.663, 5.791, 4.998], [5.232, 10.252, 3.45], [10.432, 7.241, 6.825], [8.213, 0.981, 3.444], [3.199, 9.051, 1.594], [8.336, 7.839, 2.038], [10.396, 0.856, 8.935], [0.44, 5.002, 7.766], [5.446, 1.299, 4.336], [9.77, 3.729, 3.681], [1.073, 3.623, 3.553], [7.287, 4.395, 7.668], [1.89, 4.681, 1.412], [8.666, 5.093, 1.642], [10.84, 1.251, 3.061], [8.128, 2.602, 5.653], [5.001, 5.193, 10.077], [3.679, 3.306, 0.199], [7.25, 10.473, 1.808], [4.381, 7.792, 3.729], [0.981, 10.594, 9.492], [10.986, 3.314, 1.076], [7.161, 8.343, 4.338], [7.144, 10.947, 5.453], [11.082, 0.685, 0.22], [3.663, 2.104, 8.644], [0.465, 8.94, 0.371], [9.695, 0.553, 6.279], [2.658, 9.345, 7.442], [6.029, 1.321, 1.326], [6.795, 8.731, 7.062], [6.962, 6.841, 9.145], [5.521, 6.359, 5.888], [9.629, 7.044, 4.351], [11.316, 5.545, 10.762], [4.756, 7.692, 10.858], [7.338, 9.045, 10.844], [2.819, 10.204, 4.555], [8.136, 4.569, 10.423], [9.817, 9.921, 10.098], [2.128, 1.3, 4.294], [6.061, 2.781, 10.068], [0.13, 7.865, 9.331], [2.547, 6.552, 9.031], [1.742, 0.392, 7.13], [11.025, 6.044, 2.057], [5.126, 9.382, 8.914], [0.338, 8.801, 4.939]]}}, "notes_on_the_results": {"known_limit": "This method's moduli of metallic glasses are probably too high for r²SCAN, because DFT's stresses are taken along the ions' moves that a learned potential proposes. "}, "run_times": ["melt and quench on the learned potential PET-MAD-S 1.6 (with VASP's single points, to correct its pressure), 6 runs (100 atoms): 10,282 to 14,445 s each on 4 vCPUs (AMD EPYC).", "r²SCAN relaxation in VASP, 6 runs (100 atoms): 1,860 to 9,345 s each on 16 vCPUs (AMD EPYC, Intel Xeon).", "r²SCAN elastic constants in VASP, with no result: 2,676 s on 16 vCPUs (AMD EPYC).", "r²SCAN elastic constants in VASP, 5 runs (100 atoms): 1,898 to 2,911 s each on 16 vCPUs (AMD EPYC)."]}